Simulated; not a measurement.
{"formula": "Zn2Pt3O8", "space_group": "C2/m", "property": "spin–orbit splittings at the band edges", "method": {"name": "r²SCAN with spin–orbit coupling", "program": "dft", "known_error": "In our tests on 11 semiconductors with no atom heavier than tellurium, r²SCAN's split-off energies were typically 5% under the measured ones (in Carrier and Wei, arXiv:cond-mat/0403409), while its gaps are usually too narrow, and its spin splittings have had only one test against measurement (Sakano et al., arXiv:1205.3005)."}, "notes": ["The bands, and so the gap, were made self-consistent with spin–orbit coupling, with no atom moved.", "The crystal has an inversion, which with time reversal keeps every level twofold, so no band's spins are split.", "Coordinates of k are in the reciprocal axes of the conventional cell.", "The remaining notes are on the crystal's structure and ground state.", "The gap of an oxide of Zn, Cd, In or tetravalent Sn in r²SCAN is often half the real one."], "values": {"r²SCAN_gap_without_the_coupling_eV": 1.5, "r²SCAN_gap_with_the_coupling_eV": 1.56, "valence_top_at": "zone-boundary point k = (1, 0, 0)", "conduction_bottom_at": "near k = (0.67, 0, −0.42)", "valence_spin_splitting_meV": 0, "valence_spin_splitting_coefficient_α_eV_Å": 0, "conduction_spin_splitting_meV": 0, "conduction_spin_splitting_coefficient_α_eV_Å": 0}, "structure": {"cell": {"a": 9.559, "b": 6.022, "c": 5.319, "beta": 100.87}, "sites": [["Zn", "4i", 0.3056, 0, 0.9224], ["Pt", "2a", 0, 0, 0], ["Pt", "4h", 0, 0.2509, 0.5], ["O", "4i", 0.1049, 0, 0.3643], ["O", "4i", 0.3935, 0, 0.6225], ["O", "8j", 0.1224, 0.2273, 0.8569]], "relaxed_in": "r²SCAN", "starting_structure": "a calculated one from the Alexandria database"}, "ground_state": {"method": "r²SCAN", "program": "dft", "energy_above_hull_meV_per_atom": 40, "magnetic_order": "none"}, "notes_on_the_results": {"notes": ["Without the coupling, neither edge is a threefold level that lies clear of the other bands, so no split-off energy is given."]}, "run_times": {"this_property": ["r²SCAN+SOC single point with band energies (13 atoms, 64 k-points, with a search for the band edges over many further k-points): 13 s on 16 vCPUs (AMD EPYC)."]}}